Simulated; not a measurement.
{"formula": "Na4NpO5", "space_group": "I4/m", "property": "relaxed structure and formation energy", "method": {"name": "r²SCAN+U (U = 1 eV on Np)", "program": "dft", "known_error": "On 18 oxides and halides of Np and Pu in our tests, each left out of the fit of its elements' energies, it missed measured formation enthalpies by 0.04 eV per atom on average, but, partly against estimated enthalpies, it put some halides 0.05 to 0.27 too low."}, "notes": ["A learned potential took the relaxation's first steps, and DFT finished it. No distortion of lower symmetry was looked for, except any that an order of spins or orbitals brings, so the crystal may be unstable against one.", "The values with spin–orbit coupling rest on a further run, with no atom moved and the spins started along c. All the others leave it out.", "The hull is built from a list of measured and predicted phases of these elements, in the same method. Most of those were relaxed by a learned potential and then loosely by DFT, which in a few left the potential's cell as it was.", "The energies of the metals with a U, and of O₂, F₂ and Cl₂, each have a shift that is fitted to measured formation enthalpies.", "A label such as O1 counts that element's sites, in the structure's order.", "The formation energy is relative to bcc Na, Np's fitted energy and O₂'s fitted energy.", "Our list of phases has no other structure of this formula, so none was compared.", "The moments on neptunium are the spins alone, without the orbital moment, which opposes the spin and is usually as large or larger. The real moments on neptunium, and their order, may be quite different, or they may vanish.", "Neptunium has no stable isotope, so this crystal is radioactive.", "Its gap is called direct or indirect in the zone of the magnetic cell, which is 4 times as large as the crystal's primitive cell and folds its bands.", "The formation energy isn't corrected for spin–orbit coupling.", "In our tests on NpO₂ and PuO₂, the gap in r²SCAN+U was 0.9 to 1.4 eV too narrow (against the measured gaps in McCleskey et al., J. Appl. Phys. 113, 013515, 2013).", "With spin–orbit coupling a gap in r²SCAN+U is usually too narrow, so it needn't be nearer the real one than the gap without.", "r²SCAN+U can choose the wrong magnetic order, or give one to a crystal that really has none."], "caution": "Some of these results are doubtful; see the notes after them.", "values": {"formation_energy_eV_per_atom": -2.415, "energy_above_hull_meV_per_atom": 0, "band_gap_eV": 2.94, "gap_is_direct": true, "least_direct_gap_eV": 2.94, "density_g_per_cm3": 5.28, "volume_Å3_per_atom": 12.87, "magnetic_order": "antiferromagnetic", "kind_of_order_is_decided_in_this_method": true, "net_moment_μB_per_formula_unit": 0.0, "band_gap_with_spin_orbit_eV": 2.3, "dimensions_of_bonding": 3, "is_polar": false, "nearest_neighbours_Å": {"Np–O": 2.0, "Na–O": 2.33}, "neighbours": {"Na": "6 O at 2.33 to 2.70 Å [NaO₆ octahedron, uneven bonds, angles 72 to 99°]", "Np": "6 O (4 at 2.00 and 2 at 2.31 Å) [NpO₆ octahedron, uneven bonds]", "O1": "2 Np at 2.31 Å and 4 Na at 2.37 Å", "O2": "1 Np at 2.00 Å and 5 Na at 2.33 to 2.70 Å"}, "shortest_distances_of_other_pairs_Å": {"Na–Na": 3.28, "Na–Np": 3.31}, "lowest_mixture_of_other_formulas": [{"formula": "Na5NpO6", "space_group": "C2/m", "share_of_atoms": 0.6, "formation_energy_eV_per_atom": -2.245, "structure_is_from": "the Materials Project"}, {"formula": "Na3NpO4", "space_group": "Fmmm", "share_of_atoms": 0.4, "formation_energy_eV_per_atom": -2.529}], "energy_above_that_mixture_meV_per_atom": -56}, "measured": ["Measured at 298 K: a = 7.535 Å and c = 4.616 Å (Smith et al., Inorganic Chemistry, 2015; COD 4343240). The relaxed volume is 1.8% smaller. In the measured cell, the relaxed fractional coordinates put every atom within 0.04 Å of its measured place.", "Measured: formation enthalpy -2300 kJ/mol (298.15 K, solution calorimetry).", "Measured: formation enthalpy -2300 kJ/mol, or -2.4 eV/atom (298.15 K, solution calorimetry).", "Measured: volume 13.10 Å³/atom (298 K, diffraction)."], "structure": {"cell": {"a": 7.468, "c": 4.617}, "sites": [["Na", "8h", 0.1973, 0.4025, 0], ["Np", "2a", 0, 0, 0], ["O", "2b", 0, 0, 0.5], ["O", "8h", 0.0784, 0.7435, 0]], "relaxed_in": "r²SCAN+U (U = 1 eV on Np)", "before_relaxation": {"source": "a measured one from the Crystallography Open Database", "space_group": "I4/m", "cell": {"a": 7.535, "c": 4.616}, "sites": [["Na", "8h", 0.198, 0.4032, 0], ["Np", "2a", 0, 0, 0], ["O", "2b", 0, 0, 0.5], ["O", "8h", 0.0829, 0.7407, 0]]}}, "notes_on_the_results": {"notes": ["The relaxed crystal is itself among the listed phases, one from the Materials Project, and the Materials Project or the COD lists a sample in its space group.", "Occupations of the f shells' natural orbitals, out of 1 for each spin, with U = 1 eV on Np: Np, majority 1.00, 0.44 × 2, 0.23, 0.16, 0.13 × 2 and minority 0.32 × 2, 0.16, 0.15, 0.12 × 2, 0.00. These 5f orbitals are found without spin–orbit coupling, which would mix them, so the real states are combinations of them.", "The electrons with a U may settle in several states, and this is the lowest that a search found in this cell.", "Its band edges weren't searched for again with spin–orbit coupling, so its gap with that may be too wide."]}, "run_times": {"relaxation_and_ground_state": ["r²SCAN+U single point, 14 runs: from 6 s (10 atoms, 81 k-points, light settings) to 34 s (40 atoms, 16 k-points, spin-polarised, light settings) on 4 vCPUs (AMD EPYC), summing to 4.1 min.", "r²SCAN+U single point, 6 runs (spin-polarised): from 10 s (10 atoms, 81 k-points) to 58 s (20 atoms, 192 k-points) on 16 vCPUs (AMD EPYC), summing to 2.5 min.", "r²SCAN+U search for the lowest filling of the orbitals, 2 runs (spin-polarised, light settings): 22 s (40 atoms, 4 k-points) and 71 s (10 atoms, 24 k-points) on 4 vCPUs (AMD EPYC).", "r²SCAN+U relaxation (10 atoms, 81 k-points, spin-polarised, 7 steps): 48 s on 4 vCPUs (AMD EPYC).", "r²SCAN+U single point with band energies, 3 runs (40 atoms, spin-polarised): from 29 s (3×3×3 k-mesh, bands at 7 k-points) to 54 s (96 k-points, bands at 27 k-points) on 16 vCPUs (AMD EPYC), summing to 2.1 min.", "r²SCAN+U+SOC single point with band energies (40 atoms, 3×3×3 k-mesh, bands at 7 k-points): 4.2 min on 16 vCPUs (AMD EPYC).", "Together these used 2.8 vCPU-hours."]}}